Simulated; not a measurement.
{"formula": "LaSi", "space_group": "Pnma", "property": "surface energy and work function", "of": {"face": "(0 0 1)", "termination": "LaSi, with LaSi at 1.66 Å beneath it as cut"}, "method": {"name": "r²SCAN on a slab", "program": "dft", "known_error": "In our r²SCAN tests on four faces of Fe and Ni, work functions were 0.25 to 1.0 eV too low, and Fe's mean surface energy matched measurement; other magnets' are untested."}, "notes": ["The slab was started in the crystal's magnetic order, and no other was tried at the face.", "The surface stress is rough: in our test on one face of a metal, it went from 0.8 to 1.9 N/m with the mesh and the thickness.", "The cut breaks 17.6 La–La (3.83 to 3.91 Å), 17.6 La–Si (3.28 to 3.29 Å) and 5.9 Si–Si (2.50 Å) bonds per nm², for the two new faces together.", "The slab is bare and stoichiometric. A learned potential (PET-OMat) chose its cut and starting positions, from which r²SCAN relaxed it. A reconstruction may have been missed, and no other thickness was tried."], "caution": "The crystal's structure or ground state is in some doubt; see the notes after the results.", "values": {"surface_energy_J_per_m2": 0.94, "work_function_eV": 2.62, "tensile_surface_stress_averaged_over_directions_N_per_m": 0.0, "outer_atoms_move_out_from_slab_middle_A": {"Si": -0.39, "La": -0.01}}, "structure": {"cell": {"a": 8.463, "b": 4.026, "c": 6.082}, "sites": [["La", "4c", 0.18, 0.25, 0.1142], ["Si", "4c", 0.0316, 0.25, 0.6138]], "relaxed_in": "r²SCAN", "starting_structure": "a measured one from the Crystallography Open Database", "slab": {"atoms": 16, "thickness_A": 12.2, "surface_cell": {"a": 4.03, "b": 8.46, "gamma": 90.0}}}, "ground_state": {"method": "r²SCAN", "program": "dft", "energy_above_hull_meV_per_atom": 0, "magnetic_order": "antiferromagnetic"}, "notes_on_the_results": {"notes": ["The remaining notes are on the crystal's structure and ground state.", "DFT often gives a metal weak moments that the real one lacks, so this one's may not be real."]}, "run_times": {"this_property": ["The learned potential PET-OMat, first guess at the structure, which DFT may not use (8 atoms): 9 s on 4 vCPUs (AMD EPYC).", "The learned potential PET-OMat, screening and relaxations of candidate slabs, 3 runs (at most 96 atoms): from 28 s (1 face) to 2.0 min (13 faces) on 16 vCPUs (AMD EPYC), summing to 3.0 min.", "r²SCAN relaxation in a fixed cell, 3 runs (spin-polarised, cell with vacuum, 5 steps): from 81 s (16 atoms, 54 k-points) to 3.0 min (32 atoms, 24 k-points) on 16 vCPUs (AMD EPYC), summing to 6.0 min.", "r²SCAN single point, 6 runs (spin-polarised): from 49 s (8 atoms, 1,078 k-points) to 4.6 min (32 atoms, 45 k-points, cell with vacuum) on 16 vCPUs (AMD EPYC), summing to 10 min.", "Together these used 5.2 vCPU-hours.", "These runs were for 3 cuts of its faces together."]}}